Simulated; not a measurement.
{"formula": "Ta3Fe8Al", "space_group": "P3m1", "property": "plasma frequency and Fermi velocity", "method": {"name": "r²SCAN", "program": "The DFT code and BoltzTraP2 26.3.1", "known_error": "In our tests on 28 metals, its plasma frequencies missed the measured ones by 13% in the median and were mostly too high, most of all in the magnets Fe and FeSn, at 1.7 and 2.6 times the measured."}, "notes": ["BoltzTraP2 interpolated the bands from 173 irreducible k-points. The sums over the Fermi surface are at 300 K, without spin–orbit coupling. The plasma frequency is Drude's, unscreened. All electrons are taken to have one mean free path λ, which isn't calculated. Correlations that make electrons heavier are left out.", "These are the figures of the magnetic order that is given, and can change much with that order.", "The remaining notes are on the crystal's structure and ground state.", "r²SCAN puts the magnetic metals Cr, Fe and Co too low in energy beside many of their compounds, so one that has been made can seem unstable, most of all where that element is among its competing phases.", "r²SCAN can give a metal moments that are too large, or that the real one lacks, and can choose the wrong order."], "values": {"plasma_frequency_eV": 2.28, "rms_fermi_velocity_1e5_m_per_s": 2.12, "resistivity_times_mean_free_path_1e-16_ohm_m2": 21.6, "lowest_plasma_frequency_eV": 2.08, "highest_plasma_frequency_eV": 2.37, "resistivity_times_mean_free_path_along_best_axis_1e-16_ohm_m2": 20.4, "resistivity_times_mean_free_path_along_worst_axis_1e-16_ohm_m2": 24.6, "spin_polarisation_of_current_percent": -11}, "structure": {"cell": {"a": 4.827, "c": 7.845}, "sites": [["Ta", "1a", 0, 0, 0], ["Ta", "1a", 0, 0, 0.3819], ["Ta", "1b", "1/3", "2/3", 0.5089], ["Fe", "1c", "2/3", "1/3", 0.441], ["Fe", "1c", "2/3", "1/3", 0.9419], ["Fe", "3d", 0.4968, 0.5032, 0.1919], ["Fe", "3d", 0.8351, 0.1649, 0.6928], ["Al", "1b", "1/3", "2/3", 0.8835]], "relaxed_in": "r²SCAN", "starting_structure": "a calculated one from the Materials Project"}, "ground_state": {"method": "r²SCAN", "program": "dft", "energy_above_hull_meV_per_atom": 34, "magnetic_order": "ferrimagnetic"}, "notes_on_the_results": {"notes": ["The plasma frequency is 2.37 eV in the ab plane and 2.08 along c, with a root mean square of 2.28.", "The resistivity times λ is 20.4 × 10⁻¹⁶ Ω m² in the ab plane and 24.6 along c, with a harmonic mean of 21.6.", "The mean plasma frequency is 1.52 eV for the majority spin and 1.70 eV for the minority spin, which add in squares. In these sums the two spins have 0.35 and 0.24 states per eV and atom, with root-mean-square velocities of 1.84 and 2.47 × 10⁵ m/s. With one relaxation time, the current's spin polarisation is 11%, in favour of the minority spin."]}, "run_times": {"this_property": ["r²SCAN single point with band energies, 3 runs (12 atoms, 800 k-points, spin-polarised): from 33 s (bands at 69 k-points) to 58 s (bands at 320 k-points) on 16 vCPUs (AMD EPYC), summing to 2.1 min.", "BoltzTraP2, band interpolation and Boltzmann transport, 2 runs (12 atoms, 17 bands): 7 s (69 irreducible k-points) and 8 s (173 irreducible k-points) on 4 vCPUs (AMD EPYC).", "Together these used 35 vCPU-minutes."]}}